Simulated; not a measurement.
{"film": "porous organosilicate glass (SiCOH) with two methyl groups to three Si", "gas": "H₂", "bond": "Si–O", "reaction": "Si–O + H₂ → Si–H + H–O", "method": "Plane-wave PAW DFT in VASP 6.6.1, at Γ, in fixed periodic cells with one molecule and no spin. The learned potential PET-MAD, with D3(BJ), proposed paths from each bond's roomiest sides, chose the bonds that DFT repeats, and chose the optimiser's steps. r²SCAN+rVV10 converged every minimum and saddle on its own forces at 400 eV, and relaxed down both sides of each saddle. Vibrations, and the energies that an outcome or a doubt quotes, are also at those settings. The other energies are single points at those structures, at 600 eV and with harder PAW datasets for most non-metals, in r²SCAN+rVV10, r²SCAN, rev-vdW-DF2 and PBE0-D3(BJ), of which the last three may prefer other structures. The top and the products were also tried as a triplet and with opposed spins, in r²SCAN+rVV10.", "cells": "The film is modelled by 5 periodic cells, with no surface, which were chosen from 12 for a low energy and a wide gap. Each was built from chosen groups, with no dangling bond, by Wooten, Winer and Weaire's bond switching on our own rough springs, at a chosen 1.12 g/cm³ and around a pore about 1 nm wide, so its chemistry is assumed, and a deposited film has more defects. The learned potential PET-MAD-S 1.6 then relaxed each, with or without a brief anneal, and kept whichever of 50 or more local disturbances lowered it, and r²SCAN+rVV10 relaxed it to zero stress. This record uses 3 of them, with their atoms relaxed again in VASP.", "atoms_in_a_cell": {"Si": 27, "C": 18, "O": 45, "H": 54}, "check_against_measurements": "These reactions missed our check against the literature, which is thin, and covers only H₂O and H₂ at Si–O, Ge–O, Si–Si and Si–N. With zero-point energies, r²SCAN+rVV10's lowest energies of reaction were 0.5 to 1.6 eV under four measured enthalpies, in silica, a sodium silicate and amorphous silicon, with one sign right. That mean error of 1.1 eV, or 530% of their size, misses both our first mark of 35% and the looser 0.3 eV that replaced it. Looking afterwards, we found each measured value between our lowest and typical ones, so these quickly made cells' most strained bonds are probably weaker than those that such measurements see. Only two of three measured orders were right, as H₂ came out harder to free from silicon than from its nitride. Two barriers met their mark of 25% on average, which says little: H₂'s release from silicon was 36% too high, and SiO₂'s typical barrier for H₂O matched a value that a model only extrapolates from the growth of cracks.", "known_errors": "In 14 such reactions of small molecules, all four functionals put the top too low against CCSD(T), by 0.16 to 0.23 eV on average (12 to 18%). So their agreement doesn't bound the error, and a rate may be 10³ to 10⁴ times too high at 25 °C, though tunnelling would raise the true one. Their energies of reaction were 0.03 to 0.05 eV off (4 to 8%). At 26 bonds in films, none of them a sulphide or selenide, our second DFT code agreed in r²SCAN+rVV10 to about 0.01 eV (1 to 2%). So did a 2×2×2 mesh, but for In₂O₃ and silicon's Si–Si, where it was 0.05 to 0.08 eV higher (3 to 13%). The search can miss the molecule's lowest pose near a bond, which leaves a barrier too low. The rest is by the learned potential. In a cell twice as wide, tops moved by 0.05 eV on average (3%) and products by 0.08 eV (13%), mostly down. The choice of random bonds leaves a typical value unsure by about 0.2 eV (11% of a top, and 27% of an energy of reaction), and a lowest value depends on these cells' few most strained bonds. In eight cases of silicon's compounds with no metal, a search with twice the effort moved no lowest or median top or energy of reaction by over 0.07 eV (7% of their mean size).", "definitions": "The molecule H–Y splits across one of the film's bonds M–X, to give M–Y and X–H. Here M is Si, X is O, and Y is the molecule's other H. Energies over the free gas include the strain of making room in a cell of fixed volume, which a surface would spare, and which can outweigh the bonds' own energies in a dense film or for a large molecule. The molecule reacts alone, inside the film. A second molecule, a surface, a charge or a radical can lower the barrier greatly. Other reactions, as where H goes to an atom that isn't bonded to M, weren't searched, and may be easier or end lower. These products too may lie lower once they have moved further apart. The top is the path's highest saddle, and the barrier counts from the lowest minimum found before it, which is usually the intact molecule near the bond or bound to M. Its way through the film to that minimum isn't included, and may be the slower step. The potential also proposed other forms of the molecule and of the products near the path's two ends, and the ways between those and the path weren't followed. The energy of reaction is that of the products' lowest form found. Where the film relaxed lower once the gas was taken away, energies count from that. Rates are for one bond, by harmonic transition-state theory, with no tunnelling or back reaction. Only the molecule, M, X and X's own H vibrate, none more softly than 60 cm⁻¹. A prefactor goes with the barrier as given, and so holds the zero-point term. The rate at 1 bar is the rate once there times the chance that a molecule is there, in equilibrium with an ideal gas, and free energies have each gas at 1 bar. The film needn't last at these temperatures.", "search": "The cells have 270 such bonds. The potential searched 24 at random, and 24 more whose tops or products were their cell's lowest in a quicker look at the rest. At the random ones it found a saddle at 24. Those counts aren't DFT's.", "summary_eV": {"the lowest top over the free gas": {"r²SCAN+rVV10": 2.49, "r²SCAN": 2.57, "rev-vdW-DF2": 2.43, "PBE0-D3(BJ)": 2.45}, "the barrier at the bond with the lowest top": {"r²SCAN+rVV10": 2.42, "r²SCAN": 2.44, "rev-vdW-DF2": 2.33, "PBE0-D3(BJ)": 2.4}, "the lowest energy of reaction": {"r²SCAN+rVV10": 0.95, "r²SCAN": 0.94, "rev-vdW-DF2": 0.9, "PBE0-D3(BJ)": 0.87}, "a typical top over the free gas": {"r²SCAN+rVV10": 2.71, "r²SCAN": 2.8, "rev-vdW-DF2": 2.63, "PBE0-D3(BJ)": 2.68, "note": "It's over 3 bonds."}, "a typical barrier": {"r²SCAN+rVV10": 2.78, "r²SCAN": 2.82, "rev-vdW-DF2": 2.72, "PBE0-D3(BJ)": 2.78, "note": "It's over 3 bonds."}, "a typical energy of reaction": {"r²SCAN+rVV10": 1.26, "r²SCAN": 1.31, "rev-vdW-DF2": 1.22, "PBE0-D3(BJ)": 1.17, "note": "It's over 3 bonds."}}, "methods_agree_on": {"the sign of the lowest energy of reaction": true, "the sign of a typical energy of reaction": true, "the order of the bonds' tops": true, "the order of their energies of reaction": true}, "bonds": [{"cell": 1, "atoms_M_and_X": [20, 90], "chosen_for": "being typical", "outcome": "The path has one saddle.", "over_the_free_gas_and_the_bare_film_eV": {"before the top": {"r²SCAN+rVV10": -0.07, "r²SCAN": -0.03, "rev-vdW-DF2": -0.1, "PBE0-D3(BJ)": -0.11}, "top": {"r²SCAN+rVV10": 2.76, "r²SCAN": 2.85, "rev-vdW-DF2": 2.66, "PBE0-D3(BJ)": 2.71}, "products": {"r²SCAN+rVV10": 1.29, "r²SCAN": 1.33, "rev-vdW-DF2": 1.25, "PBE0-D3(BJ)": 1.17}}, "barrier_eV": {"r²SCAN+rVV10": 2.84, "r²SCAN": 2.87, "rev-vdW-DF2": 2.76, "PBE0-D3(BJ)": 2.82}, "r²SCAN+rVV10": {"zero-point_energies_to_add_eV": {"before the top": 0.03, "top": 0.13, "products": 0.24}, "top's_imaginary_wavenumber_with_the_rest_of_the_film_held_per_cm": 401, "bare_film": {"M's_neighbours_Å": "O 1.62, O 1.63, O 1.63, C 1.84", "X's_neighbours_Å": "Si 1.62, Si 1.62", "angles_at_X_from_M_degrees": [139], "distances_Å": {"M–X": 1.62}, "Bader_charges": {"M": 3.16, "X": -1.64}, "gap_at_Γ_eV": {"r²SCAN+rVV10": 6.24, "PBE0-D3(BJ)": 7.77}}, "before the top": {"distances_Å": {"M–X": 1.62, "M–Y": 4.25, "Y–H": 0.75, "X–H": 3.01}, "Bader_charges": {"M": 3.16, "X": -1.64, "Y": -0.04, "H": 0.03}, "Y's_neighbours_Å": "H 0.75", "gap_at_Γ_eV": {"r²SCAN+rVV10": 6.27, "PBE0-D3(BJ)": 7.8}}, "top": {"distances_Å": {"M–X": 1.88, "M–Y": 1.67, "Y–H": 1.28, "X–H": 1.05}, "Bader_charges": {"M": 3.07, "X": -1.54, "Y": -0.64, "H": 0.6}, "gap_at_Γ_eV": {"r²SCAN+rVV10": 4.9, "PBE0-D3(BJ)": 6.24}}, "products": {"distances_Å": {"M–X": 3.31, "M–Y": 1.48, "Y–H": 2.91, "X–H": 0.97}, "Bader_charges": {"M": 3.01, "X": -1.47, "Y": -0.68, "H": 0.66}, "Y's_neighbours_Å": "Si 1.48", "gap_at_Γ_eV": {"r²SCAN+rVV10": 6.13, "PBE0-D3(BJ)": 7.61}}, "atoms_about_M_at_the_top_Å": "Si(M) 0.00 0.00 0.00; O 1.11 0.90 -0.85; H(Y) -0.85 -0.24 -1.42; O 0.39 0.50 1.56; C 0.24 -1.84 0.15; O(X) -1.65 0.88 0.17; H(H) -1.71 0.48 -0.81; H 0.56 -2.24 -0.82; H -0.73 -2.31 0.38; H 0.96 -2.13 0.91; Si 2.53 0.46 -1.44; Si -3.05 1.07 1.09; O -2.93 0.08 2.35; O -3.11 2.62 1.56; H -4.35 -0.39 -0.38; C -4.44 0.64 -0.02; H -4.48 1.31 -0.89", "rates": {"25 °C": {"log10_prefactor_per_s": 8.9, "log10_rate_once_there_per_s": -39.1, "log10_rate_at_1_bar_per_s": -41.3, "its_range_over_the_methods": [-42.7, -39.6], "free_energy_of_reaction_eV": 1.82}, "400 °C": {"log10_prefactor_per_s": 9.0, "log10_rate_once_there_per_s": -12.2, "log10_rate_at_1_bar_per_s": -14.7, "its_range_over_the_methods": [-15.3, -13.9], "free_energy_of_reaction_eV": 2.27}, "900 °C": {"log10_prefactor_per_s": 8.9, "log10_rate_once_there_per_s": -3.3, "log10_rate_at_1_bar_per_s": -5.6, "its_range_over_the_methods": [-5.9, -5.2], "free_energy_of_reaction_eV": 2.88}}}}, {"cell": 2, "atoms_M_and_X": [21, 69], "chosen_for": "being typical", "outcome": "The path has one saddle.", "over_the_free_gas_and_the_bare_film_eV": {"before the top": {"r²SCAN+rVV10": -0.06, "r²SCAN": -0.02, "rev-vdW-DF2": -0.08, "PBE0-D3(BJ)": -0.09}, "top": {"r²SCAN+rVV10": 2.69, "r²SCAN": 2.76, "rev-vdW-DF2": 2.61, "PBE0-D3(BJ)": 2.64}, "products": {"r²SCAN+rVV10": 1.23, "r²SCAN": 1.26, "rev-vdW-DF2": 1.18, "PBE0-D3(BJ)": 1.13}}, "barrier_eV": {"r²SCAN+rVV10": 2.76, "r²SCAN": 2.78, "rev-vdW-DF2": 2.69, "PBE0-D3(BJ)": 2.73}, "r²SCAN+rVV10": {"zero-point_energies_to_add_eV": {"before the top": 0.02, "top": 0.12, "products": 0.23}, "top's_imaginary_wavenumber_with_the_rest_of_the_film_held_per_cm": 895, "bare_film": {"M's_neighbours_Å": "O 1.61, O 1.61, O 1.61, O 1.62", "X's_neighbours_Å": "Si 1.61, Si 1.62", "angles_at_X_from_M_degrees": [143], "distances_Å": {"M–X": 1.61}, "Bader_charges": {"M": 3.27, "X": -1.64}, "gap_at_Γ_eV": {"r²SCAN+rVV10": 6.22, "PBE0-D3(BJ)": 7.7}}, "before the top": {"distances_Å": {"M–X": 1.61, "M–Y": 3.63, "Y–H": 0.74, "X–H": 2.87}, "Bader_charges": {"M": 3.27, "X": -1.64, "Y": -0.02, "H": 0.02}, "Y's_neighbours_Å": "H 0.74", "gap_at_Γ_eV": {"r²SCAN+rVV10": 6.24, "PBE0-D3(BJ)": 7.72}}, "top": {"distances_Å": {"M–X": 1.79, "M–Y": 1.69, "Y–H": 1.24, "X–H": 1.08}, "Bader_charges": {"M": 3.22, "X": -1.56, "Y": -0.62, "H": 0.59}, "gap_at_Γ_eV": {"r²SCAN+rVV10": 5.32, "PBE0-D3(BJ)": 6.67}}, "products": {"distances_Å": {"M–X": 3.01, "M–Y": 1.46, "Y–H": 2.65, "X–H": 0.96}, "Bader_charges": {"M": 3.14, "X": -1.46, "Y": -0.68, "H": 0.65}, "Y's_neighbours_Å": "Si 1.46", "gap_at_Γ_eV": {"r²SCAN+rVV10": 6.18, "PBE0-D3(BJ)": 7.61}}, "atoms_about_M_at_the_top_Å": "Si(M) 0.00 0.00 0.00; O -0.73 -1.22 0.80; O 1.63 -0.05 -0.18; O -0.47 -0.42 -1.55; H(Y) 0.19 0.83 1.46; O(X) -0.87 1.55 -0.16; H(H) -0.52 1.64 0.86; Si -2.00 2.40 -1.08; O 2.50 -0.73 2.28; O -3.15 1.39 -1.55; C -1.11 3.19 -2.48; O -2.61 3.41 0.00", "rates": {"25 °C": {"log10_prefactor_per_s": 8.5, "log10_rate_once_there_per_s": -38.1, "log10_rate_at_1_bar_per_s": -40.0, "its_range_over_the_methods": [-41.1, -38.6], "free_energy_of_reaction_eV": 1.74}, "400 °C": {"log10_prefactor_per_s": 8.5, "log10_rate_once_there_per_s": -12.1, "log10_rate_at_1_bar_per_s": -14.0, "its_range_over_the_methods": [-14.6, -13.4], "free_energy_of_reaction_eV": 2.17}, "900 °C": {"log10_prefactor_per_s": 8.4, "log10_rate_once_there_per_s": -3.4, "log10_rate_at_1_bar_per_s": -5.2, "its_range_over_the_methods": [-5.5, -4.9], "free_energy_of_reaction_eV": 2.74}}}}, {"cell": 2, "atoms_M_and_X": [23, 89], "chosen_for": "a low top", "outcome": "The path has one saddle. The barrier counts from another minimum of the molecule's, which lies 0.08 eV under the path's start. The products' lowest form is 0.07 eV under the path's own end.", "over_the_free_gas_and_the_bare_film_eV": {"before the top": {"r²SCAN+rVV10": -0.1, "r²SCAN": -0.04, "rev-vdW-DF2": -0.11, "PBE0-D3(BJ)": -0.12}, "top": {"r²SCAN+rVV10": 2.5, "r²SCAN": 2.58, "rev-vdW-DF2": 2.41, "PBE0-D3(BJ)": 2.45}, "products": {"r²SCAN+rVV10": 1.3, "r²SCAN": 1.37, "rev-vdW-DF2": 1.2, "PBE0-D3(BJ)": 1.16}}, "barrier_eV": {"r²SCAN+rVV10": 2.6, "r²SCAN": 2.61, "rev-vdW-DF2": 2.52, "PBE0-D3(BJ)": 2.57}, "r²SCAN+rVV10": {"zero-point_energies_to_add_eV": {"before the top": 0.04, "top": 0.12, "products": 0.24}, "top's_imaginary_wavenumber_with_the_rest_of_the_film_held_per_cm": 893, "bare_film": {"M's_neighbours_Å": "O 1.62, O 1.62, O 1.63, C 1.84", "X's_neighbours_Å": "Si 1.62, Si 1.63", "angles_at_X_from_M_degrees": [136], "distances_Å": {"M–X": 1.62}, "Bader_charges": {"M": 3.15, "X": -1.64}, "gap_at_Γ_eV": {"r²SCAN+rVV10": 6.22, "PBE0-D3(BJ)": 7.7}}, "before the top": {"distances_Å": {"M–X": 1.63, "M–Y": 7.43, "Y–H": 0.75, "X–H": 6.1}, "Bader_charges": {"M": 3.15, "X": -1.64, "Y": -0.02, "H": 0.02}, "Y's_neighbours_Å": "H 0.75", "gap_at_Γ_eV": {"r²SCAN+rVV10": 6.24, "PBE0-D3(BJ)": 7.72}}, "top": {"distances_Å": {"M–X": 1.81, "M–Y": 1.71, "Y–H": 1.24, "X–H": 1.08}, "Bader_charges": {"M": 3.08, "X": -1.56, "Y": -0.62, "H": 0.6}, "gap_at_Γ_eV": {"r²SCAN+rVV10": 4.92, "PBE0-D3(BJ)": 6.2}}, "products": {"distances_Å": {"M–X": 3.31, "M–Y": 1.47, "Y–H": 2.51, "X–H": 0.97}, "Bader_charges": {"M": 3.01, "X": -1.46, "Y": -0.66, "H": 0.64}, "Y's_neighbours_Å": "Si 1.47", "gap_at_Γ_eV": {"r²SCAN+rVV10": 5.75, "PBE0-D3(BJ)": 7.16}}, "atoms_about_M_at_the_top_Å": "Si(M) 0.00 0.00 0.00; O -0.48 1.40 -0.75; O -1.52 -0.48 0.54; H(Y) 1.47 0.03 -0.87; O(X) 0.10 -1.51 -0.98; C 0.98 0.05 1.58; H(H) 1.02 -1.05 -1.28; H 1.66 -0.81 1.61; H 1.61 0.95 1.61; H 0.35 0.01 2.48; Si 0.34 2.43 -1.71; Si -0.67 -2.99 -1.20; O 1.81 2.65 -1.03; H 3.77 0.08 0.36; C -0.97 -3.81 0.41; O -2.01 -2.72 -2.04; O 1.61 -0.56 -3.79; O 0.38 -3.84 -2.10", "rates": {"25 °C": {"log10_prefactor_per_s": 9.4, "log10_rate_once_there_per_s": -34.6, "log10_rate_at_1_bar_per_s": -36.7, "its_range_over_the_methods": [-37.9, -35.1], "free_energy_of_reaction_eV": 1.83}, "400 °C": {"log10_prefactor_per_s": 9.4, "log10_rate_once_there_per_s": -10.1, "log10_rate_at_1_bar_per_s": -12.6, "its_range_over_the_methods": [-13.1, -11.9], "free_energy_of_reaction_eV": 2.28}, "900 °C": {"log10_prefactor_per_s": 9.2, "log10_rate_once_there_per_s": -1.9, "log10_rate_at_1_bar_per_s": -4.4, "its_range_over_the_methods": [-4.7, -4.0], "free_energy_of_reaction_eV": 2.88}}}}, {"cell": 3, "atoms_M_and_X": [1, 77], "chosen_for": "a low top and low products", "outcome": "The path has one saddle.", "over_the_free_gas_and_the_bare_film_eV": {"before the top": {"r²SCAN+rVV10": 0.07, "r²SCAN": 0.14, "rev-vdW-DF2": 0.1, "PBE0-D3(BJ)": 0.06}, "top": {"r²SCAN+rVV10": 2.49, "r²SCAN": 2.57, "rev-vdW-DF2": 2.43, "PBE0-D3(BJ)": 2.45}, "products": {"r²SCAN+rVV10": 0.95, "r²SCAN": 0.94, "rev-vdW-DF2": 0.9, "PBE0-D3(BJ)": 0.87}}, "barrier_eV": {"r²SCAN+rVV10": 2.42, "r²SCAN": 2.44, "rev-vdW-DF2": 2.33, "PBE0-D3(BJ)": 2.4}, "r²SCAN+rVV10": {"zero-point_energies_to_add_eV": {"before the top": 0.09, "top": 0.11, "products": 0.23}, "top's_imaginary_wavenumber_with_the_rest_of_the_film_held_per_cm": 884, "bare_film": {"M's_neighbours_Å": "O 1.63, O 1.64, O 1.64, C 1.83", "X's_neighbours_Å": "Si 1.63, Si 1.64", "angles_at_X_from_M_degrees": [128], "distances_Å": {"M–X": 1.64}, "Bader_charges": {"M": 3.14, "X": -1.64}, "gap_at_Γ_eV": {"r²SCAN+rVV10": 6.33, "PBE0-D3(BJ)": 7.82}}, "before the top": {"distances_Å": {"M–X": 1.65, "M–Y": 3.55, "Y–H": 0.74, "X–H": 2.38}, "Bader_charges": {"M": 3.14, "X": -1.64, "Y": -0.02, "H": 0.02}, "Y's_neighbours_Å": "H 0.74", "gap_at_Γ_eV": {"r²SCAN+rVV10": 6.35, "PBE0-D3(BJ)": 7.84}}, "top": {"distances_Å": {"M–X": 1.85, "M–Y": 1.71, "Y–H": 1.23, "X–H": 1.07}, "Bader_charges": {"M": 3.07, "X": -1.56, "Y": -0.61, "H": 0.6}, "gap_at_Γ_eV": {"r²SCAN+rVV10": 5.28, "PBE0-D3(BJ)": 6.62}}, "products": {"distances_Å": {"M–X": 3.16, "M–Y": 1.48, "Y–H": 3.0, "X–H": 0.97}, "Bader_charges": {"M": 3.02, "X": -1.48, "Y": -0.66, "H": 0.67}, "Y's_neighbours_Å": "Si 1.48", "gap_at_Γ_eV": {"r²SCAN+rVV10": 6.0, "PBE0-D3(BJ)": 7.47}}, "atoms_about_M_at_the_top_Å": "Si(M) 0.00 0.00 0.00; O 1.47 0.53 0.48; O 0.24 -1.67 0.11; H(Y) -0.72 1.54 0.22; O(X) -1.16 -0.07 1.44; C -0.48 0.10 -1.79; H(H) -1.27 0.96 1.15; H -1.56 -0.06 -1.86; H -0.28 1.11 -2.17; H 0.03 -0.65 -2.40; Si -1.43 -1.06 2.76; O -0.31 -2.20 2.63; O 1.58 3.14 1.10; H -1.52 3.52 1.28; O -2.92 -1.65 2.65; O -1.22 -0.22 4.11; O -2.54 1.92 3.39", "rates": {"25 °C": {"log10_prefactor_per_s": 12.0, "log10_rate_once_there_per_s": -29.0, "log10_rate_at_1_bar_per_s": -36.4, "its_range_over_the_methods": [-37.8, -35.4], "free_energy_of_reaction_eV": 1.47}, "400 °C": {"log10_prefactor_per_s": 11.8, "log10_rate_once_there_per_s": -6.4, "log10_rate_at_1_bar_per_s": -12.4, "its_range_over_the_methods": [-13.0, -12.0], "free_energy_of_reaction_eV": 1.92}, "900 °C": {"log10_prefactor_per_s": 11.6, "log10_rate_once_there_per_s": 1.2, "log10_rate_at_1_bar_per_s": -4.3, "its_range_over_the_methods": [-4.6, -4.0], "free_energy_of_reaction_eV": 2.52}}}}, {"cell": 3, "atoms_M_and_X": [5, 58], "chosen_for": "being typical", "outcome": "The path has one saddle. The barrier counts from another minimum of the molecule's, which lies 0.08 eV under the path's start. The products' lowest form is 0.09 eV under the path's own end.", "over_the_free_gas_and_the_bare_film_eV": {"before the top": {"r²SCAN+rVV10": -0.07, "r²SCAN": 0.0, "rev-vdW-DF2": -0.09, "PBE0-D3(BJ)": -0.1}, "top": {"r²SCAN+rVV10": 2.68, "r²SCAN": 2.8, "rev-vdW-DF2": 2.63, "PBE0-D3(BJ)": 2.68}, "products": {"r²SCAN+rVV10": 1.27, "r²SCAN": 1.33, "rev-vdW-DF2": 1.23, "PBE0-D3(BJ)": 1.21}}, "barrier_eV": {"r²SCAN+rVV10": 2.76, "r²SCAN": 2.81, "rev-vdW-DF2": 2.72, "PBE0-D3(BJ)": 2.78}, "r²SCAN+rVV10": {"zero-point_energies_to_add_eV": {"before the top": 0.05, "top": 0.11, "products": 0.24}, "top's_imaginary_wavenumber_with_the_rest_of_the_film_held_per_cm": 726, "bare_film": {"M's_neighbours_Å": "O 1.63, O 1.63, O 1.63, C 1.84", "X's_neighbours_Å": "Si 1.63, Si 1.63", "angles_at_X_from_M_degrees": [133], "distances_Å": {"M–X": 1.63}, "Bader_charges": {"M": 3.15, "X": -1.64}, "gap_at_Γ_eV": {"r²SCAN+rVV10": 6.33, "PBE0-D3(BJ)": 7.82}}, "before the top": {"distances_Å": {"M–X": 1.63, "M–Y": 4.7, "Y–H": 0.75, "X–H": 5.1}, "Bader_charges": {"M": 3.15, "X": -1.64, "Y": 0.0, "H": 0.0}, "Y's_neighbours_Å": "H 0.75", "gap_at_Γ_eV": {"r²SCAN+rVV10": 6.37, "PBE0-D3(BJ)": 7.85}}, "top": {"distances_Å": {"M–X": 1.92, "M–Y": 1.7, "Y–H": 1.15, "X–H": 1.1}, "Bader_charges": {"M": 3.06, "X": -1.53, "Y": -0.59, "H": 0.53}, "gap_at_Γ_eV": {"r²SCAN+rVV10": 5.43, "PBE0-D3(BJ)": 6.78}}, "products": {"distances_Å": {"M–X": 2.92, "M–Y": 1.48, "Y–H": 3.17, "X–H": 0.97}, "Bader_charges": {"M": 3.02, "X": -1.48, "Y": -0.67, "H": 0.66}, "Y's_neighbours_Å": "Si 1.48", "gap_at_Γ_eV": {"r²SCAN+rVV10": 5.92, "PBE0-D3(BJ)": 7.37}}, "atoms_about_M_at_the_top_Å": "Si(M) 0.00 0.00 0.00; O -1.23 -0.89 0.61; O 1.30 -1.06 0.02; H(Y) -0.95 1.23 -0.69; C 0.67 1.36 1.08; H(H) -0.73 0.60 -1.63; O(X) -0.17 -0.32 -1.88; H 1.32 2.01 0.48; H -0.16 1.98 1.44; H 1.26 1.01 1.93; Si -1.03 -1.48 -2.73; H 2.58 0.41 -2.04; H -3.19 1.20 -0.67; O -2.55 -1.44 -2.22; O -0.37 -2.91 -2.46; H 0.39 1.70 -3.90; H -2.49 2.70 -2.55; O -0.91 -1.12 -4.29", "rates": {"25 °C": {"log10_prefactor_per_s": 10.2, "log10_rate_once_there_per_s": -36.5, "log10_rate_at_1_bar_per_s": -39.7, "its_range_over_the_methods": [-41.7, -38.8], "free_energy_of_reaction_eV": 1.81}, "400 °C": {"log10_prefactor_per_s": 10.1, "log10_rate_once_there_per_s": -10.6, "log10_rate_at_1_bar_per_s": -14.0, "its_range_over_the_methods": [-14.9, -13.5], "free_energy_of_reaction_eV": 2.28}, "900 °C": {"log10_prefactor_per_s": 9.9, "log10_rate_once_there_per_s": -1.9, "log10_rate_at_1_bar_per_s": -5.2, "its_range_over_the_methods": [-5.7, -5.0], "free_energy_of_reaction_eV": 2.91}}}}], "run_times": ["r²SCAN+rVV10 relaxation of the film alone, in VASP, 3 runs (144 atoms): 348 to 541 s each on 16 vCPUs (AMD EPYC).", "a search for the reaction's paths with the learned potential PET-MAD and D3(BJ), 3 runs (146 atoms): 3,233 to 5,447 s each on 8 vCPUs (AMD EPYC).", "r²SCAN+rVV10 search for the saddle and its two sides, in VASP, with the learned potential PET-MAD choosing the steps, 5 runs (146 atoms): 2,765 to 4,325 s each on 16 vCPUs (AMD EPYC, Intel Xeon).", "r²SCAN+rVV10 relaxation of the products, in VASP, with the learned potential PET-MAD choosing the steps, 5 runs (146 atoms): 345 to 1,154 s each on 16 vCPUs (AMD EPYC, Intel Xeon).", "single points in r²SCAN+rVV10, then rev-vdW-DF2, then r²SCAN, then PBE0-D3(BJ), in VASP, 19 runs (2 to 146 atoms): 162 to 2,668 s each on 16 vCPUs (AMD EPYC, Intel Xeon).", "r²SCAN+rVV10 vibrations of the reacting atoms, by finite differences, in VASP, 20 runs (144 to 146 atoms): 646 to 2,584 s each on 16 vCPUs (AMD EPYC, Intel Xeon).", "r²SCAN+rVV10 single points with no spin, opposed spins and as a triplet, in VASP, 10 runs (146 atoms): 582 to 5,581 s each on 16 vCPUs (AMD EPYC, Intel Xeon).", "r²SCAN+rVV10 relaxation of the film once the gas is taken out, in VASP, with the learned potential PET-MAD choosing the steps, 5 runs (144 atoms): 240 to 634 s each on 16 vCPUs (AMD EPYC).", "r²SCAN+rVV10 relaxation and vibrations of the free gas, in VASP (2 atoms): 198 s on 16 vCPUs (AMD EPYC)."]}